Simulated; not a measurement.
{"formula": "RbMnCl3·2H2O", "space_group": "P-1", "property": "electric field gradients and quadrupole couplings", "method": {"name": "r²SCAN+U (U = 1.7 eV on Mn)", "program": "dft", "known_error": "In our tests on 74 crystals, none a known magnet or with a U, 83 quadrupole couplings lay typically 10% from the measured ones, but small ones can be far off, and in four salts with nearly degenerate d orbitals Fe's Mössbauer splittings were mostly 1.6 to 3 times too large."}, "notes": ["The gradients are for atoms at rest. Vzz is the tensor's principal value of largest size. A coupling is the size of eQVzz/h, for the isotope's tabulated quadrupole moment Q (Stone, IAEA, INDC(NDS)-0833, 2021). A site's number counts its element's sites in the structure's order.", "The gradients are those of the magnetic state, whose order, uneven filling of the orbitals or slight distortion can give a site a gradient or an asymmetry that the structure's symmetry forbids. Where it makes a site's atoms differ, the largest is given. An NQR line leaves out the hyperfine field of that order, which would split it.", "Our tests had no ²H. Where water or a CH₃, NH₃ or NH₄ group turns, a measured coupling is an average, and can be far smaller.", "The remaining notes are on the crystal's structure and ground state.", "In our tests on five chlorides and bromides, the gap in r²SCAN with a U was up to 1.5 eV too narrow.", "r²SCAN+U can choose the wrong magnetic order, or give one to a crystal that really has none."], "values": {"sites": {"Rb": {"Vzz_1e21_V_per_m2": 2.75, "asymmetry": 0.58, "isotope": "87Rb", "quadrupole_coupling_size_MHz": 8.89, "highest_NQR_line_MHz": 4.69}, "Mn": {"Vzz_1e21_V_per_m2": -2.03, "asymmetry": 0.15, "isotope": "55Mn", "quadrupole_coupling_size_MHz": 16.2, "highest_NQR_line_MHz": 4.83}, "O1": {"Vzz_1e21_V_per_m2": -15.7, "asymmetry": 0.63, "isotope": "17O", "quadrupole_coupling_size_MHz": 9.72, "highest_NQR_line_MHz": 2.74}, "O2": {"Vzz_1e21_V_per_m2": -15.7, "asymmetry": 0.63, "isotope": "17O", "quadrupole_coupling_size_MHz": 9.69, "highest_NQR_line_MHz": 2.72}, "H1": {"Vzz_1e21_V_per_m2": 3.87, "asymmetry": 0.14, "isotope": "2H", "quadrupole_coupling_size_MHz": 0.267, "highest_NQR_line_MHz": 0.209}, "H2": {"Vzz_1e21_V_per_m2": 3.9, "asymmetry": 0.13, "isotope": "2H", "quadrupole_coupling_size_MHz": 0.27, "highest_NQR_line_MHz": 0.211}, "H3": {"Vzz_1e21_V_per_m2": 3.71, "asymmetry": 0.14, "isotope": "2H", "quadrupole_coupling_size_MHz": 0.256, "highest_NQR_line_MHz": 0.201}, "H4": {"Vzz_1e21_V_per_m2": 3.6, "asymmetry": 0.14, "isotope": "2H", "quadrupole_coupling_size_MHz": 0.248, "highest_NQR_line_MHz": 0.195}, "Cl1": {"Vzz_1e21_V_per_m2": 5.49, "asymmetry": 0.56, "Vzz_axis": "at 32° to the line to its nearest atom, an H", "isotope": "35Cl", "quadrupole_coupling_size_MHz": 10.8, "highest_NQR_line_MHz": 5.69}, "Cl2": {"Vzz_1e21_V_per_m2": -4.75, "asymmetry": 0.56, "Vzz_axis": "at 61° to the line to its nearest atom, an H", "isotope": "35Cl", "quadrupole_coupling_size_MHz": 9.39, "highest_NQR_line_MHz": 4.94}, "Cl3": {"Vzz_1e21_V_per_m2": 3.82, "asymmetry": 0.79, "Vzz_axis": "at 76° to the line to its nearest atom, an H", "isotope": "35Cl", "quadrupole_coupling_size_MHz": 7.55, "highest_NQR_line_MHz": 4.15}}}, "structure": {"cell": {"a": 6.579, "b": 7.024, "c": 8.997, "alpha": 91.91, "beta": 108.27, "gamma": 113.06}, "sites": [["Rb", "2i", 0.24, 0.0642, 0.3291], ["Mn", "2i", 0.4989, 0.3309, 0.8308], ["O", "2i", 0.2487, 0.7523, 0.999], ["O", "2i", 0.2439, 0.4251, 0.6701], ["H", "2i", 0.0866, 0.7164, 0.9907], ["H", "2i", 0.1239, 0.4544, 0.694], ["H", "2i", 0.2491, 0.4735, 0.5704], ["H", "2i", 0.2687, 0.8158, 0.9065], ["Cl", "2i", 0.2601, 0.5801, 0.3465], ["Cl", "2i", 0.2545, 0.2816, 0.0085], ["Cl", "2i", 0.2728, 0.9533, 0.693]], "relaxed_in": "r²SCAN+U (U = 1.7 eV on Mn)", "starting_structure": "a measured one from the Crystallography Open Database"}, "ground_state": {"method": "r²SCAN+U", "program": "dft", "energy_above_hull_meV_per_atom": 0, "magnetic_order": "antiferromagnetic"}, "notes_on_the_results": {"notes": ["By Löwdin's projections, Cl1's p orbital along the axis of Vzz holds 1.84 electrons, and the two across it 1.93 each on average; Cl2's p orbital along the axis of Vzz holds 1.94 electrons, and the two across it 1.88 each on average; Cl3's p orbital along the axis of Vzz holds 1.87 electrons, and the two across it 1.92 each on average. These counts move charge from anions to cations, so they compare only between sites with like neighbours, and to about 0.03 electron. In our tests an imbalance of under 0.2 electron followed the gradient poorly."]}, "run_times": {"this_property": ["r²SCAN+U single point with electric field gradients (44 atoms, 72 k-points, spin-polarised): 57 s on 16 vCPUs (AMD EPYC).", "r²SCAN+U single point (44 atoms, 72 k-points, spin-polarised): 78 s on 16 vCPUs (AMD EPYC).", "Together these used 36 vCPU-minutes."]}}